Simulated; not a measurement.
{"pair": "Co–Pd", "atomic_numbers": [27, 46], "series": ["Short-range repulsion between Co and another atom", "Short-range repulsion between Pd and another atom"], "about": "The energy of two neutral atoms as they're pushed together, over that of the separate atoms in the same method. It sets how an ion scatters and slows in plasma etching, sputtering and implantation. Each value is that of the lowest electronic state found with the nuclei at rest. A real collision can be too fast to stay in that state, and can eject electrons, and in a solid the neighbours change the last few eV.", "method": "All-electron calculations in PySCF, spin-unrestricted, with scalar relativity (spin-free X2C), Gaussian nuclei, density fitting and no spin–orbit coupling. The basis is Dyall's uncontracted all-electron triple-zeta one, to which we added even-tempered diffuse functions, and d and f functions in its gaps. It has no counterpoise correction. Of the functionals, r²SCAN is the main one, and only ωB97M-V has a term for dispersion.", "search": "At each distance r²SCAN searched the spins and the numbers of filled σ, π, δ and φ orbitals, in the like double-zeta basis, with real orbitals and the symmetry C2v. It moved one electron at a time, tried the neighbouring distances' configurations and orbitals, and tried opposite spins on the two atoms. The other methods ranked up to twelve of its configurations within 2 eV of its lowest, in that basis. Its own lowest few and each of theirs were then run in the triple-zeta basis, where each method gives its lowest. They all start from r²SCAN's orbitals, so they can miss a state that it puts higher or lacks, as where Hartree–Fock would part the two spins further, or slide into another of the same symmetry. No solution's stability was tested, so one may be a saddle point, and too high. For each free atom, up to eight within 2 eV were run in every method. A d-block atom was also run from every high-spin filling of its s and d orbitals, and of their hybrids. Under about 100 eV, Hartree–Fock then made a like search of its own for the pair, and gives the lower of its two results. MP2 and CCSD(T) weren't run on that search's states.", "correlated_methods": "CCSD(T) is unrestricted MP2 in the triple-zeta basis, plus the difference between CCSD(T) and MP2 in the double-zeta one, without its highest empty orbitals. For the pair it's the lowest over the configurations that are lowest in r²SCAN, ωB97M-V or MP2. A run with an amplitude over 0.6 has broken down, and isn't counted, for the pair or for an atom. CCSD(T) also needs the same Hartree–Fock determinant in both bases. So under 100 eV it isn't given where a jump in the difference between their MP2 correlation energies suggests otherwise, as at about 0.2% of points. MP2 and CCSD(T) correlate the outer 35 of the 73 electrons, and are given only at distances where a gap still lies between those and the rest. In MP2 tests of four heavy pairs that freeze shallow shells, that raised the repulsion by up to 4% at 20 to 110 eV, and by up to 16% at a few eV.", "formulas": "ZBL, Kr–C and Molière aren't calculations of this pair. They're the general screened Coulomb formulas that simulators of sputtering and implantation use, with the last two on Firsov's screening length, as in SDTrimSP's manual (Mutzke et al., report IPP 2019-02).", "numerical_checks": "A sample of 89 pairs was searched again, about twice as widely. Atoms with open d shells are the hardest to search, and there is one such atom in 39 of those pairs, and two in 14. Of the sample's 1845 distances, the second search was over 0.05 eV lower at 5 (at worst by 0.08 eV, for Mg–La at 2.2 Å, or 4% of its energy of 2.11 eV), and the first at 4 (at worst by 0.12 eV, for Br–Zr at 2 Å, or 7.1% of its energy of -1.67 eV). At 24 test geometries of 12 pairs, a much finer grid, exact integrals on the same density, and dropping fewer nearly dependent functions each moved r²SCAN's repulsion by at most 0.004 eV, and at most 0.7%.", "lab_check": "This sort of pair hasn't been checked against measurements, which we have only for pairs of noble gases. Pairs of noble gases missed our check against 26 curves of 14 pairs, which were fitted to the scattering of fast beams between 1954 and 1974, and mostly come from one review (Leonas, Sov. Phys. Usp. 15, 266 (1973)). At the middles of those curves, from 0.4 to 78 eV, r²SCAN's closest approach is off by a mean 5.4% (the mark was 5%, the signed mean is +3.7% and the worst 13%), CCSD(T)'s by 5.4% and the ZBL formula's by 9.7%. In its changes between pairs, of a mean 0.61 Å, r²SCAN is off by 21% (the mark was a third), with the right sign in 219 of the 222 over 0.1 Å.", "doubts": ["CCSD(T) puts the free Co atom's configuration that is lowest in r²SCAN 0.6 eV over another. So the two methods' curves end in unlike atoms, and r²SCAN's last few eV are less sure, as are the formulas' errors against them.", "Some of these results are doubtful; see the notes after them."], "free_atoms_in_r²SCAN": {"Co": {"spin": 3, "highest_filled_level_eV": -4.22}, "Pd": {"spin": 0, "highest_filled_level_eV": -4.03, "spin_in_other_methods": {"Hartree–Fock": 2}}}, "energies_eV": [{"distance_Å": 0.3, "r²SCAN": 7941.4, "LDA": 7921.9, "PBE0": 7937.1, "ωB97M-V": 7942.0, "Hartree–Fock": 7948.3, "MP2": 7946.2, "CCSD(T)": 7946.2, "ZBL": 8060.5, "Kr–C": 7855.8, "Molière": 8219.3}, {"distance_Å": 0.35, "r²SCAN": 5334.7, "LDA": 5319.4, "PBE0": 5331.7, "ωB97M-V": 5335.6, "Hartree–Fock": 5340.3, "MP2": 5338.6, "CCSD(T)": 5338.5, "ZBL": 5431.7, "Kr–C": 5305.3, "Molière": 5789.7}, {"distance_Å": 0.4, "r²SCAN": 3701.6, "LDA": 3688.6, "PBE0": 3699.1, "ωB97M-V": 3702.5, "Hartree–Fock": 3705.6, "MP2": 3705.3, "CCSD(T)": 3704.7, "ZBL": 3786.4, "Kr–C": 3697.0, "Molière": 4209.0}, {"distance_Å": 0.45, "r²SCAN": 2651.0, "LDA": 2640.0, "PBE0": 2649.2, "ωB97M-V": 2652.3, "Hartree–Fock": 2655.2, "MP2": 2654.7, "CCSD(T)": 2654.1, "ZBL": 2712.2, "Kr–C": 2642.2, "Molière": 3129.7}, {"distance_Å": 0.5, "r²SCAN": 1948.5, "LDA": 1939.4, "PBE0": 1947.8, "ωB97M-V": 1950.6, "Hartree–Fock": 1954.2, "MP2": 1952.1, "CCSD(T)": 1952.4, "ZBL": 1986.4, "Kr–C": 1928.2, "Molière": 2366.3}, {"distance_Å": 0.6, "r²SCAN": 1028.5, "LDA": 1022.3, "PBE0": 1027.7, "ωB97M-V": 1030.1, "Hartree–Fock": 1031.0, "MP2": 1029.6, "CCSD(T)": 1029.6, "ZBL": 1122.4, "Kr–C": 1080.2, "Molière": 1401.2}, {"distance_Å": 0.7, "r²SCAN": 559.4, "LDA": 555.1, "PBE0": 559.2, "ωB97M-V": 561.1, "Hartree–Fock": 561.7, "MP2": 559.9, "CCSD(T)": 560.2, "ZBL": 668.3, "Kr–C": 637.7, "Molière": 856.9}, {"distance_Å": 0.8, "r²SCAN": 321.7, "LDA": 318.4, "PBE0": 321.8, "ωB97M-V": 323.4, "Hartree–Fock": 324.5, "MP2": 321.7, "CCSD(T)": 322.4, "ZBL": 413.7, "Kr–C": 391.4, "Molière": 535.7}, {"distance_Å": 0.9, "r²SCAN": 193.1, "LDA": 190.2, "PBE0": 193.5, "ωB97M-V": 194.9, "Hartree–Fock": 196.9, "MP2": 192.6, "CCSD(T)": 193.9, "ZBL": 263.9, "Kr–C": 247.3, "Molière": 340.5}, {"distance_Å": 1.0, "r²SCAN": 118.7, "LDA": 116.0, "PBE0": 119.4, "ωB97M-V": 120.5, "Hartree–Fock": 124.0, "MP2": 117.7, "CCSD(T)": 119.7, "ZBL": 172.6, "Kr–C": 159.8, "Molière": 219.1}, {"distance_Å": 1.1, "r²SCAN": 73.38, "LDA": 70.78, "PBE0": 74.31, "ωB97M-V": 75.37, "Hartree–Fock": 80.02, "MP2": 72.13, "CCSD(T)": 74.5, "ZBL": 115.4, "Kr–C": 104.9, "Molière": 142.5}, {"distance_Å": 1.2, "r²SCAN": 45.0, "LDA": 42.57, "PBE0": 46.08, "ωB97M-V": 47.11, "Hartree–Fock": 51.99, "MP2": 44.15, "CCSD(T)": 46.21, "ZBL": 78.55, "Kr–C": 69.83, "Molière": 93.39}, {"distance_Å": 1.3, "r²SCAN": 27.24, "LDA": 24.93, "PBE0": 28.43, "ωB97M-V": 29.46, "Hartree–Fock": 34.47, "MP2": 26.61, "CCSD(T)": 28.45, "ZBL": 54.42, "Kr–C": 46.94, "Molière": 61.65}, {"distance_Å": 1.4, "r²SCAN": 16.13, "LDA": 13.9, "PBE0": 17.34, "ωB97M-V": 18.37, "Hartree–Fock": 23.14, "MP2": 16.62, "CCSD(T)": 17.65, "ZBL": 38.29, "Kr–C": 31.81, "Molière": 40.94}, {"distance_Å": 1.5, "r²SCAN": 9.069, "LDA": 6.937, "PBE0": 10.08, "ωB97M-V": 11.04, "Hartree–Fock": 15.16, "MP2": 9.922, "CCSD(T)": 10.01, "ZBL": 27.34, "Kr–C": 21.69, "Molière": 27.33}, {"distance_Å": 1.6, "r²SCAN": 4.574, "LDA": 2.578, "PBE0": 5.464, "ωB97M-V": 6.363, "Hartree–Fock": 9.755, "MP2": 5.687, "CCSD(T)": 5.366, "ZBL": 19.77, "Kr–C": 14.88, "Molière": 18.32}, {"distance_Å": 1.8, "r²SCAN": -0.229, "LDA": -1.635, "PBE0": 0.716, "ωB97M-V": 1.381, "Hartree–Fock": 3.631, "MP2": 1.386, "CCSD(T)": 0.791, "ZBL": 10.72, "Kr–C": 7.089, "Molière": 8.33}, {"distance_Å": 2.0, "r²SCAN": -2.013, "LDA": -2.919, "PBE0": -1.185, "ωB97M-V": -0.623, "Hartree–Fock": 1.024, "MP2": -0.517, "CCSD(T)": -1.071, "ZBL": 6.039, "Kr–C": 3.424, "Molière": 3.835}], "closest_approach": {"about": "The turning point of a head-on collision with that energy in the centre-of-mass frame, by interpolating each method's energies.", "values": [{"energy_eV": 1, "distance_Å": {"r²SCAN": 1.727, "LDA": 1.653, "PBE0": 1.781, "ωB97M-V": 1.825, "MP2": 1.827, "CCSD(T)": 1.786, "ZBL": 2.698, "Kr–C": 2.345, "Molière": 2.353}, "formulas'_errors_in_%_of_r²SCAN's_distance": {"ZBL": 56.2, "Kr–C": 35.8, "Molière": 36.2}, "of_the_methods_but_Hartree–Fock": {"spread_in_%_of_r²SCAN's_distance": 10.1, "against_ZBL": "all stop the atoms closer together"}}, {"energy_eV": 3, "distance_Å": {"r²SCAN": 1.648, "LDA": 1.588, "PBE0": 1.681, "ωB97M-V": 1.715, "Hartree–Fock": 1.834, "MP2": 1.706, "CCSD(T)": 1.681, "ZBL": 2.26, "Kr–C": 2.037, "Molière": 2.064}, "formulas'_errors_in_%_of_r²SCAN's_distance": {"ZBL": 37.2, "Kr–C": 23.6, "Molière": 25.3}, "of_the_methods_but_Hartree–Fock": {"spread_in_%_of_r²SCAN's_distance": 7.7, "against_ZBL": "all stop the atoms closer together"}}, {"energy_eV": 10, "distance_Å": {"r²SCAN": 1.484, "LDA": 1.45, "PBE0": 1.501, "ωB97M-V": 1.519, "Hartree–Fock": 1.595, "MP2": 1.499, "CCSD(T)": 1.5, "ZBL": 1.823, "Kr–C": 1.707, "Molière": 1.753}, "formulas'_errors_in_%_of_r²SCAN's_distance": {"ZBL": 22.9, "Kr–C": 15.0, "Molière": 18.2}, "of_the_methods_but_Hartree–Fock": {"spread_in_%_of_r²SCAN's_distance": 4.6, "against_ZBL": "all stop the atoms closer together"}}, {"energy_eV": 30, "distance_Å": {"r²SCAN": 1.281, "LDA": 1.266, "PBE0": 1.289, "ωB97M-V": 1.296, "Hartree–Fock": 1.335, "MP2": 1.276, "CCSD(T)": 1.289, "ZBL": 1.472, "Kr–C": 1.415, "Molière": 1.477}, "formulas'_errors_in_%_of_r²SCAN's_distance": {"ZBL": 14.9, "Kr–C": 10.5, "Molière": 15.3}, "of_the_methods_but_Hartree–Fock": {"spread_in_%_of_r²SCAN's_distance": 2.3, "against_ZBL": "all stop the atoms closer together"}}, {"energy_eV": 100, "distance_Å": {"r²SCAN": 1.036, "LDA": 1.03, "PBE0": 1.037, "ωB97M-V": 1.04, "Hartree–Fock": 1.049, "MP2": 1.033, "CCSD(T)": 1.038, "ZBL": 1.137, "Kr–C": 1.112, "Molière": 1.184}, "formulas'_errors_in_%_of_r²SCAN's_distance": {"ZBL": 9.8, "Kr–C": 7.3, "Molière": 14.3}, "of_the_methods_but_Hartree–Fock": {"spread_in_%_of_r²SCAN's_distance": 0.9, "against_ZBL": "all stop the atoms closer together"}}, {"energy_eV": 300, "distance_Å": {"r²SCAN": 0.813, "LDA": 0.811, "PBE0": 0.813, "ωB97M-V": 0.814, "Hartree–Fock": 0.815, "MP2": 0.813, "CCSD(T)": 0.814, "ZBL": 0.871, "Kr–C": 0.857, "Molière": 0.928}, "formulas'_errors_in_%_of_r²SCAN's_distance": {"ZBL": 7.1, "Kr–C": 5.4, "Molière": 14.2}, "of_the_methods_but_Hartree–Fock": {"spread_in_%_of_r²SCAN's_distance": 0.4, "against_ZBL": "all stop the atoms closer together"}}, {"energy_eV": 1000, "distance_Å": {"r²SCAN": 0.605, "LDA": 0.604, "PBE0": 0.604, "ωB97M-V": 0.605, "Hartree–Fock": 0.605, "MP2": 0.605, "CCSD(T)": 0.605, "ZBL": 0.622, "Kr–C": 0.614, "Molière": 0.668}, "formulas'_errors_in_%_of_r²SCAN's_distance": {"ZBL": 2.8, "Kr–C": 1.6, "Molière": 10.5}, "of_the_methods_but_Hartree–Fock": {"spread_in_%_of_r²SCAN's_distance": 0.2, "against_ZBL": "all stop the atoms closer together"}}, {"energy_eV": 3000, "distance_Å": {"r²SCAN": 0.431, "LDA": 0.4304, "PBE0": 0.4309, "ωB97M-V": 0.431, "Hartree–Fock": 0.4312, "MP2": 0.4312, "CCSD(T)": 0.4311, "ZBL": 0.4345, "Kr–C": 0.4307, "Molière": 0.4574}, "formulas'_errors_in_%_of_r²SCAN's_distance": {"ZBL": 0.8, "Kr–C": -0.1, "Molière": 6.1}, "of_the_methods_but_Hartree–Fock": {"spread_in_%_of_r²SCAN's_distance": 0.2, "against_ZBL": "all stop the atoms closer together"}}]}, "momentum_transfer_cross_section": {"about": "The classical scattering integral of 1 − cos θ over the impact area, at that energy in the centre-of-mass frame, by our own quadrature. A calculated curve counts only where it's positive, so the pair's attraction is left out. The nuclear stopping is the energy that the moving atom loses to one at rest, integrated over the impact area, and so is that area times half its loss in a head-on collision. It's for the elements' mean masses, and leaves out electronic stopping.", "values": [{"energy_eV": 100, "area_Å²": {"r²SCAN": 3.89, "LDA": 3.84, "PBE0": 3.9, "ωB97M-V": 3.92, "MP2": 3.84, "CCSD(T)": 3.91, "ZBL": 4.74, "Kr–C": 4.51, "Molière": 5.04}, "formulas'_errors_in_%_of_r²SCAN's_area": {"ZBL": 22.1, "Kr–C": 16.0, "Molière": 29.7}, "nuclear_stopping": {"Co on Pd": {"energy_in_the_laboratory_eV": 155, "eV_Å²": {"r²SCAN": 277.0, "ZBL": 338.0}}, "Pd on Co": {"energy_in_the_laboratory_eV": 281, "eV_Å²": {"r²SCAN": 500.0, "ZBL": 611.0}}}}, {"energy_eV": 300, "area_Å²": {"r²SCAN": 2.47, "LDA": 2.45, "PBE0": 2.47, "ωB97M-V": 2.47, "MP2": 2.46, "CCSD(T)": 2.47, "ZBL": 2.86, "Kr–C": 2.77, "Molière": 3.21}, "formulas'_errors_in_%_of_r²SCAN's_area": {"ZBL": 15.9, "Kr–C": 12.2, "Molière": 30.0}, "nuclear_stopping": {"Co on Pd": {"energy_in_the_laboratory_eV": 466, "eV_Å²": {"r²SCAN": 527.0, "ZBL": 611.0}}, "Pd on Co": {"energy_in_the_laboratory_eV": 842, "eV_Å²": {"r²SCAN": 952.0, "ZBL": 1100.0}}}}, {"energy_eV": 1000, "area_Å²": {"r²SCAN": 1.39, "LDA": 1.38, "PBE0": 1.39, "ωB97M-V": 1.39, "MP2": 1.39, "CCSD(T)": 1.39, "ZBL": 1.51, "Kr–C": 1.48, "Molière": 1.75}, "formulas'_errors_in_%_of_r²SCAN's_area": {"ZBL": 9.2, "Kr–C": 6.5, "Molière": 26.4}, "nuclear_stopping": {"Co on Pd": {"energy_in_the_laboratory_eV": 1554, "eV_Å²": {"r²SCAN": 988.0, "ZBL": 1080.0}}, "Pd on Co": {"energy_in_the_laboratory_eV": 2806, "eV_Å²": {"r²SCAN": 1780.0, "ZBL": 1950.0}}}}, {"energy_eV": 3000, "area_Å²": {"r²SCAN": 0.757, "LDA": 0.755, "PBE0": 0.757, "ωB97M-V": 0.757, "MP2": 0.758, "CCSD(T)": 0.758, "ZBL": 0.773, "Kr–C": 0.758, "Molière": 0.881}, "formulas'_errors_in_%_of_r²SCAN's_area": {"ZBL": 2.2, "Kr–C": 0.2, "Molière": 16.4}, "nuclear_stopping": {"Co on Pd": {"energy_in_the_laboratory_eV": 4661, "eV_Å²": {"r²SCAN": 1620.0, "ZBL": 1650.0}}, "Pd on Co": {"energy_in_the_laboratory_eV": 8417, "eV_Å²": {"r²SCAN": 2920.0, "ZBL": 2990.0}}}}]}, "electronic_states": {"about": "In r²SCAN. The screening is the energy as a share of the bare nuclei's repulsion. The spin is the excess of electrons with one spin over those with the other, or 2S. Where S² is well over S(S + 1), the determinant mixes several spin states, and its spin needn't be the true ground state's. Other methods' spins are given where their lowest configuration's differs. A dipole is positive if the second atom's end is. The next configuration's energy is over the lowest's, and is given only where one that was run lies within 1 eV. It has to differ in its numbers of σ, π, δ or φ electrons, or of doubly filled orbitals.", "values": [{"distance_Å": 0.3, "screening": 0.133, "electrons": "30 σ, 31 π, 12 δ", "spin": 1, "S²": 0.9, "highest_filled_level_eV": -5.08, "dipole_D": 0.37, "next_configuration_eV": 0.19, "starts_tried": 5}, {"distance_Å": 0.35, "screening": 0.104, "electrons": "29 σ, 32 π, 12 δ", "spin": 1, "S²": 0.76, "highest_filled_level_eV": -5.68, "dipole_D": 2.46, "starts_tried": 6}, {"distance_Å": 0.4, "screening": 0.0828, "electrons": "29 σ, 32 π, 12 δ", "spin": 1, "S²": 0.76, "highest_filled_level_eV": -5.9, "dipole_D": 2.67, "starts_tried": 7}, {"distance_Å": 0.45, "screening": 0.0667, "electrons": "29 σ, 32 π, 12 δ", "spin": 1, "S²": 0.77, "highest_filled_level_eV": -5.46, "dipole_D": 3.08, "starts_tried": 15}, {"distance_Å": 0.5, "screening": 0.0545, "electrons": "29 σ, 32 π, 12 δ", "spin": 1, "S²": 0.77, "highest_filled_level_eV": -4.58, "dipole_D": 5.37, "spin_in_other_methods": {"Hartree–Fock": 3}, "next_configuration_eV": 0.43, "starts_tried": 18}, {"distance_Å": 0.6, "screening": 0.0345, "electrons": "31 σ, 30 π, 12 δ", "spin": 3, "S²": 3.75, "highest_filled_level_eV": -4.6, "dipole_D": 0.42, "next_configuration_eV": 0.44, "starts_tried": 14}, {"distance_Å": 0.7, "screening": 0.0219, "electrons": "31 σ, 30 π, 12 δ", "spin": 3, "S²": 3.75, "highest_filled_level_eV": -4.53, "dipole_D": 0.42, "next_configuration_eV": 0.42, "starts_tried": 14}, {"distance_Å": 0.8, "screening": 0.0144, "electrons": "31 σ, 30 π, 12 δ", "spin": 3, "S²": 3.75, "highest_filled_level_eV": -4.6, "dipole_D": 0.44, "next_configuration_eV": 0.45, "starts_tried": 13}, {"distance_Å": 0.9, "screening": 0.00971, "electrons": "31 σ, 30 π, 12 δ", "spin": 3, "S²": 3.76, "highest_filled_level_eV": -4.69, "dipole_D": 0.56, "next_configuration_eV": 0.56, "starts_tried": 14}, {"distance_Å": 1.0, "screening": 0.00663, "electrons": "31 σ, 30 π, 12 δ", "spin": 3, "S²": 3.76, "highest_filled_level_eV": -4.65, "dipole_D": 0.75, "next_configuration_eV": 0.61, "starts_tried": 15}, {"distance_Å": 1.1, "screening": 0.00451, "electrons": "31 σ, 30 π, 12 δ", "spin": 3, "S²": 3.76, "highest_filled_level_eV": -4.42, "dipole_D": 0.66, "next_configuration_eV": 0.66, "starts_tried": 15}, {"distance_Å": 1.2, "screening": 0.00302, "electrons": "31 σ, 30 π, 12 δ", "spin": 3, "S²": 3.76, "highest_filled_level_eV": -4.22, "dipole_D": 0.23, "next_configuration_eV": 0.78, "starts_tried": 15}, {"distance_Å": 1.3, "screening": 0.00198, "electrons": "31 σ, 30 π, 12 δ", "spin": 3, "S²": 3.76, "highest_filled_level_eV": -4.11, "dipole_D": -0.07, "next_configuration_eV": 0.7, "starts_tried": 16}, {"distance_Å": 1.4, "screening": 0.00126, "electrons": "31 σ, 30 π, 12 δ", "spin": 3, "S²": 3.76, "highest_filled_level_eV": -4.01, "dipole_D": -0.29, "spin_in_other_methods": {"MP2": 1, "CCSD(T)": 1}, "next_configuration_eV": 0.57, "starts_tried": 20}, {"distance_Å": 1.5, "screening": 0.000761, "electrons": "31 σ, 30 π, 12 δ", "spin": 3, "S²": 3.76, "highest_filled_level_eV": -3.84, "dipole_D": -0.19, "next_configuration_eV": 0.53, "starts_tried": 20}, {"distance_Å": 1.6, "screening": 0.000409, "electrons": "31 σ, 30 π, 12 δ", "spin": 3, "S²": 3.77, "highest_filled_level_eV": -3.43, "dipole_D": 0.0, "next_configuration_eV": 0.26, "starts_tried": 20}, {"distance_Å": 1.8, "screening": -2.31e-05, "electrons": "31 σ, 31 π, 11 δ", "spin": 3, "S²": 3.77, "highest_filled_level_eV": -3.96, "dipole_D": 0.1, "next_configuration_eV": 0.19, "starts_tried": 27}, {"distance_Å": 2.0, "screening": -0.000225, "electrons": "31 σ, 31 π, 11 δ", "spin": 3, "S²": 3.78, "highest_filled_level_eV": -4.44, "dipole_D": -0.01, "next_configuration_eV": 0.07, "starts_tried": 29}]}, "convergence_with_the_basis": [{"distance_Å": 0.45, "r²SCAN_eV": {"double_zeta": 2692.2, "triple_zeta": 2651.0, "quadruple_zeta": 2644.3}, "triple_over_quadruple_in_%": 0.2}, {"distance_Å": 0.8, "r²SCAN_eV": {"double_zeta": 327.7, "triple_zeta": 321.7, "quadruple_zeta": 320.6}, "triple_over_quadruple_in_%": 0.3}, {"distance_Å": 1.3, "r²SCAN_eV": {"double_zeta": 27.94, "triple_zeta": 27.24, "quadruple_zeta": 27.18}, "triple_over_quadruple_in_%": 0.2}, {"distance_Å": 1.6, "r²SCAN_eV": {"double_zeta": 4.739, "triple_zeta": 4.574, "quadruple_zeta": 4.57}, "triple_over_quadruple_in_%": 0.1}], "against_VASP": {"about": "How close VASP's PAW files can come. These are other runs than those above: r²SCAN without spin and with Fermi smearing of 0.3 eV, for the pair and its atoms, so that both codes treat spin and occupations alike. The values are free energies. VASP had its PBE-made files, a cubic box of 11 Å and the stated cutoff. Its error is against PySCF with all electrons, and includes those of its frozen cores, its overlapping spheres, its cutoff and its box, and that of PySCF's basis. The box's reached 3.5% in tests with Cs, at 3 eV. VASP's error is given as a percentage only where the all-electron repulsion is over 3 eV. A null is a run that didn't converge or finish, as VASP's may not where its spheres overlap far.", "values": [{"distance_Å": 1.0, "all_electrons_eV": 117.5, "VASP_eV": {"Co and Pd at 400 eV": 19.17, "Co_pv and Pd_pv at 400 eV": 104.7, "Co_sv_GW and Pd_sv_GW at 900 eV": 145.6}, "error_in_%": {"Co and Pd at 400 eV": -83.7, "Co_pv and Pd_pv at 400 eV": -10.9, "Co_sv_GW and Pd_sv_GW at 900 eV": 24.0}}, {"distance_Å": 1.1, "all_electrons_eV": 72.2, "VASP_eV": {"Co and Pd at 400 eV": 11.87, "Co_pv and Pd_pv at 400 eV": 58.97, "Co_sv_GW and Pd_sv_GW at 900 eV": 83.1}, "error_in_%": {"Co and Pd at 400 eV": -83.6, "Co_pv and Pd_pv at 400 eV": -18.3, "Co_sv_GW and Pd_sv_GW at 900 eV": 15.1}}, {"distance_Å": 1.2, "all_electrons_eV": 43.9, "VASP_eV": {"Co and Pd at 400 eV": 9.118, "Co_pv and Pd_pv at 400 eV": 35.13, "Co_sv_GW and Pd_sv_GW at 900 eV": 48.27}, "error_in_%": {"Co and Pd at 400 eV": -79.2, "Co_pv and Pd_pv at 400 eV": -20.0, "Co_sv_GW and Pd_sv_GW at 900 eV": 10.0}}, {"distance_Å": 1.3, "all_electrons_eV": 26.14, "VASP_eV": {"Co and Pd at 400 eV": 7.584, "Co_pv and Pd_pv at 400 eV": 22.05, "Co_sv_GW and Pd_sv_GW at 900 eV": 27.9}, "error_in_%": {"Co and Pd at 400 eV": -71.0, "Co_pv and Pd_pv at 400 eV": -15.6, "Co_sv_GW and Pd_sv_GW at 900 eV": 6.8}}, {"distance_Å": 1.4, "all_electrons_eV": 15.04, "VASP_eV": {"Co and Pd at 400 eV": 5.975, "Co_pv and Pd_pv at 400 eV": 14.1, "Co_sv_GW and Pd_sv_GW at 900 eV": 15.72}, "error_in_%": {"Co and Pd at 400 eV": -60.3, "Co_pv and Pd_pv at 400 eV": -6.3, "Co_sv_GW and Pd_sv_GW at 900 eV": 4.5}}, {"distance_Å": 1.5, "all_electrons_eV": 8.109, "VASP_eV": {"Co and Pd at 400 eV": 4.117, "Co_pv and Pd_pv at 400 eV": 8.705, "Co_sv_GW and Pd_sv_GW at 900 eV": 8.377}, "error_in_%": {"Co and Pd at 400 eV": -49.2, "Co_pv and Pd_pv at 400 eV": 7.3, "Co_sv_GW and Pd_sv_GW at 900 eV": 3.3}}, {"distance_Å": 1.6, "all_electrons_eV": 3.749, "VASP_eV": {"Co and Pd at 400 eV": 2.199, "Co_pv and Pd_pv at 400 eV": 4.727, "Co_sv_GW and Pd_sv_GW at 900 eV": 3.873}, "error_in_%": {"Co and Pd at 400 eV": -41.4, "Co_pv and Pd_pv at 400 eV": 26.1, "Co_sv_GW and Pd_sv_GW at 900 eV": 3.3}}, {"distance_Å": 1.8, "all_electrons_eV": -0.665, "VASP_eV": {"Co and Pd at 400 eV": -0.852, "Co_pv and Pd_pv at 400 eV": -0.258, "Co_sv_GW and Pd_sv_GW at 900 eV": -0.624}}, {"distance_Å": 2.0, "all_electrons_eV": -2.185, "VASP_eV": {"Co and Pd at 400 eV": -2.222, "Co_pv and Pd_pv at 400 eV": -2.114, "Co_sv_GW and Pd_sv_GW at 900 eV": -2.165}}, {"distance_Å": 2.2, "all_electrons_eV": -2.486, "VASP_eV": {"Co and Pd at 400 eV": -2.506, "Co_pv and Pd_pv at 400 eV": -2.47, "Co_sv_GW and Pd_sv_GW at 900 eV": -2.472}}]}, "notes_on_the_results": {"doubts": ["At 1.5, 1.6 Å a coupled-cluster amplitude is over 0.25, so one determinant describes the pair poorly, and MP2 and CCSD(T) are less sure there."]}, "run_times": ["a free atom's levels in PySCF, in r²SCAN and then Hartree–Fock, to choose its frozen core, 2 runs (1 atoms): 4 to 7 s each on 16 vCPUs (AMD EPYC).", "all-electron runs of a free atom in PySCF: a search of its configurations in r²SCAN, and then LDA, PBE0, ωB97M-V, Hartree–Fock, MP2 and CCSD(T), 2 runs (1 atoms): 96 to 148 s each on 16 vCPUs (AMD EPYC).", "all-electron runs of the pair at each distance in PySCF: a search of its configurations in r²SCAN, and then LDA, PBE0, ωB97M-V, Hartree–Fock, MP2 and CCSD(T) (2 atoms): 9,277 s on 32 vCPUs (Intel Xeon).", "a search of the pair's configurations, in all-electron Hartree–Fock in PySCF (2 atoms): 3,262 s on 16 vCPUs (Intel Xeon).", "all-electron runs of a free atom in PySCF, from each high-spin filling of its s and d orbitals: r²SCAN, LDA, PBE0, ωB97M-V, Hartree–Fock, MP2 and CCSD(T), 2 runs (1 atoms): 70 to 153 s each on 16 vCPUs (AMD EPYC, Intel Xeon).", "all-electron r²SCAN single points without spin in PySCF, of the pair and its atoms (2 atoms): 183 s on 16 vCPUs (AMD EPYC)."]}